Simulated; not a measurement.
{"formula": "BaAg6Sb2", "space_group": "P4/mmm", "property": "electric field gradients and quadrupole couplings", "method": {"name": "r²SCAN", "program": "dft", "known_error": "In our tests on 74 crystals, 83 quadrupole couplings of various elements lay typically 10% from the measured ones, and within 25% four times in five, though small ones can be far off."}, "notes": ["The gradients are for atoms at rest. Vzz is the tensor's principal value of largest size. A coupling is the size of eQVzz/h, for the isotope's tabulated quadrupole moment Q (Stone, IAEA, INDC(NDS)-0833, 2021). A site's number counts its element's sites in the structure's order.", "Spin–orbit coupling is left out, which can move the gradients at and beside Sb. In our tests it moved some heavy elements' by next to nothing, and Bi's in Bi₂Se₃ by over half."], "caution": "Some of these results are doubtful; see the notes after them.", "structure": {"cell": {"a": 4.692, "c": 9.617}, "sites": [["Ba", "1a", 0, 0, 0], ["Ag", "1b", 0, 0, 0.5], ["Ag", "1d", 0.5, 0.5, 0.5], ["Ag", "4i", 0, 0.5, 0.3319], ["Sb", "2h", 0.5, 0.5, 0.1725]], "relaxed_in": "r²SCAN", "starting_structure": "a calculated one, made by putting other elements into a structure from the Materials Project or the Crystallography Open Database and relaxing it with the learned potential PET-OMat"}, "values": {"sites": {"Ba": {"Vzz_1e21_V_per_m2": 1.39, "asymmetry": 0.0, "isotope": "137Ba", "quadrupole_coupling_size_MHz": 7.94, "highest_NQR_line_MHz": 3.97}, "Ag1": {"Vzz_1e21_V_per_m2": 4.84, "asymmetry": 0.0}, "Ag2": {"Vzz_1e21_V_per_m2": -1.03, "asymmetry": 0.0}, "Ag3": {"Vzz_1e21_V_per_m2": 7.16, "asymmetry": 0.63}, "Sb": {"Vzz_1e21_V_per_m2": 25.1, "asymmetry": 0.0, "Vzz_axis": "along c", "isotope": "121Sb", "quadrupole_coupling_size_MHz": 329, "highest_NQR_line_MHz": 98.7}}}, "ground_state": {"method": "r²SCAN", "program": "dft", "energy_above_hull_meV_per_atom": 39, "magnetic_order": "none"}, "notes_on_the_results": {"notes": ["By Löwdin's projections, Sb's p orbital along the axis of Vzz holds 1.14 electrons, and the two across it 1.39 each on average. These counts move charge from anions to cations, so they compare only between sites with like neighbours, and to about 0.03 electron. In our tests such counts followed large changes of a gradient, but not always those of about 10%.", "At Ba, Ag1, Ag2 and Ag3, a coarser mesh of k-points may change the gradient by up to a quarter, or by 0.04 × 10²¹ V/m² where it is small."]}, "run_times": {"this_property": ["r²SCAN single point with electric field gradients (9 atoms, 1,960 k-points): 16 s on 16 vCPUs (AMD EPYC).", "r²SCAN single point with electric field gradients (9 atoms, 968 k-points): 39 s on 4 vCPUs (AMD EPYC).", "r²SCAN single point (9 atoms, 432 k-points): 30 s on 4 vCPUs (AMD EPYC).", "Together these used 8.9 vCPU-minutes."]}}